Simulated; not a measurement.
{"formula": "Zn4BeS5", "space_group": "I-4m2", "property": "vacancy", "of": {"defect": "Be vacancy", "charge": 0}, "method": {"name": "r²SCAN supercell, relaxed in a fixed cell", "program": "dft", "known_error": "In 25 pure metals the vacancy's energy was 0.3 eV from the measured one on average and up to 1.1 eV off, and five vacancies other than O's in compounds with a gap were 0.2 to 1.1 eV too low; no alloy or metallic compound was checked, and of magnetic compounds only two oxides, whose O vacancies were 0.3 and 0.9 eV too high."}, "notes": ["It is in a supercell of 90 atoms that repeats every 11.2 Å.", "In the compound the chemical potential of Be is at most its element's, and wherever it is lower, the vacancy costs less by as much.", "Only the neutral defect was calculated, though in a crystal with a gap a charged one may cost less.", "The remaining notes are on the crystal's structure and ground state.", "The gap in r²SCAN is typically 20 to 30% too narrow, by our tests."], "caution": "Some of these results are doubtful; see the notes after them.", "structure": {"cell": {"a": 3.726, "c": 26.625}, "sites": [["Zn", "4e", 0, 0, 0.1981], ["Zn", "4e", 0, 0, 0.4057], ["Be", "2a", 0, 0, 0], ["S", "2c", 0, 0.5, 0.25], ["S", "4f", 0, 0.5, 0.042], ["S", "4f", 0, 0.5, 0.6462]], "relaxed_in": "r²SCAN", "starting_structure": "a calculated one, made by putting other elements into a structure from the Materials Project or the Crystallography Open Database and relaxing it with the learned potential PET-OMat"}, "values": {"formation_energy_with_its_atom_put_in_its_element_eV": 4.64, "the_same_with_no_atom_moved_eV": 4.94, "element_as": "hcp Be (space group P6_3/mmc)", "change_of_net_moment_muB": null}, "ground_state": {"method": "r²SCAN", "program": "dft", "energy_above_hull_meV_per_atom": 22, "magnetic_order": "none"}, "notes_on_the_results": {"notes": ["Relaxing moves the nearest atoms: 4 S by 0.14 Å outwards.", "It has a moment of 1.36 μB. This cell's electrons don't divide between the spins in whole numbers, as a lone defect's would, so its moment is unsure. The crystal's gap in r²SCAN is 3.10 eV, and the vacancy leaves 2.0 empty states about 0.1 eV above the valence band.", "A learned potential (PET-OMat) gave DFT its first guess, and found no other low minimum by pushing the atoms around this vacancy. Two further starting structures for DFT had a new bond between two of the vacancy's anions. Those gave no clearly lower form. Also relaxed: the same site from a starting structure with bonded anions, 0.46 eV higher (its largest move is S's 0.67 Å and its shortest new contact is S–S at 2.15 Å); the same site from a starting structure with bonded anions, 0.52 eV higher (its largest move is S's 0.83 Å and its shortest new contact is S–S at 2.12 Å). A hybrid might put the form with bonded anions lowest, since a functional without exact exchange favours holes that are spread out. HSE with 34.5% exact exchange and spin–orbit coupling puts the Te–Te pair of CdTe's Cd vacancy 0.52 eV under the tetrahedral form (Kavanagh et al., arXiv:2103.00984)."]}, "run_times": {"this_property": ["The learned potential PET-OMat, relaxations of a supercell with a vacancy (89 atoms, 1 defect position): 31 s on 16 vCPUs (Intel Xeon).", "r²SCAN relaxation in a fixed cell, 5 runs (9 k-points): from 27 s (90 atoms, 4 steps) to 69 s (89 atoms, spin-polarised, 3 steps) on 16 vCPUs (AMD EPYC), summing to 4.0 min.", "r²SCAN single point, 8 runs (89 atoms, 9 k-points, spin-polarised): 39 to 62 s each on 16 vCPUs (AMD EPYC), summing to 6.4 min.", "r²SCAN single point (10 atoms, 81 k-points): 4 s on 4 vCPUs (AMD EPYC 9R45).", "Together these used 2.9 vCPU-hours.", "Its runs, timed or not, include those on the perfect crystal, but not any shared ones behind its element's energy."]}}